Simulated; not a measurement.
{"material": "amorphous Ti₀.₈Y₀.₂O₁.₉ on Si", "family": "amorphous insulators on silicon, germanium and other cubic channels", "design": {"channel": "Si", "host": "Ti", "guest": "Y", "share": 0.2, "nitrogen": 0}, "what": "one periodic stack of amorphous Ti₀.₈Y₀.₂O₁.₉ and Si(001), with two interfaces", "formula": "Ti32Y8O92Si88", "method": "A stack is periodic, with two abrupt interfaces on Si(001), and has no native oxide, interlayer, hydrogen or fixed charge. The insulator has just enough extra anions to take the electrons of the faces' cut bonds. The insulator was melted and quenched between the faces by the learned potential PET-MAD, with every mass set to 25 u, under restraints that keep the channel whole, its back bonds free of anions, the anions apart and the film unpolarised. Then r²SCAN relaxed it for up to about eight steps at one k-point, with the channel's inner planes held, and lined up the two sides by the potentials at their atoms. The insulator's edges are medians over 6 cells of the glass alone, which PET-MAD quenched and r²SCAN relaxed. They are from PBE0 with 1/ε∞ of exact exchange, in one snapshot of PET-MAD's zero-point and 300 K vibrations. The channel's edges are HSE06's at r²SCAN's lattice, with the valence edge raised as spin–orbit coupling raises r²SCAN's. The code is our DFT code, but for the channel's lattice and spin–orbit shift and the glass's ε∞, which are VASP's.", "check_against_measurements": {"summary": "This method failed its check, against internal photoemission from one group on 12 channels and photoemission from seven groups on silicon. Between channels, a change in the insulator's conduction edge over the channel's valence edge was 0.68 eV off (root mean square), where 0.5 was allowed and predicting no change gives 0.70. A change of insulator was 0.69 eV off for electrons, against 0.64, and 0.87 for holes, against 0.92. Without silica, both were about twice as far off as predicting no change. Against internal photoemission, the conduction edges of insulators other than silica lay 0.5 eV too low on silicon, on average, and 0.5 eV too high on germanium. Barriers for holes were 0.7 eV too high on average, and Al₂O₃'s and HfO₂'s on silicon 0.9 to 2.3 eV too high. Nine of the alloy channels weren't compared, SiGe among them. The channel's gap, which the barrier for electrons subtracts, is unchecked, as are the density, the permittivity and the bonds.", "properties": {}}, "caveats": ["The potential feels no long-range field, and it sets where the ions near the interface end up, and so the interface's dipole. Melting eight pairs again in r²SCAN moved their mean barriers by up to 0.7 eV, and the standard errors leave that out.", "A stack has a gap if r²SCAN gives it over 0.3 eV at its one k-point. The others are averaged in, and the mean is unsound if they are the majority.", "By our own rule, a cell is partly crystallised if its cations' strongest Bragg peak is over half a perfect crystal's. Glassy ones have 0.15 to 0.4 of it, and some lie between.", "The hybrid's gaps of these glasses can miss those of real films by about 2 eV either way. Silica's is 9.9 eV against a measured 8.9 (Afanas'ev and Stesmans, 2000)."], "against_photoemission": "This very pair wasn't compared. In the check's TiO₂ on Si, the barrier for holes is 1.13 eV above one group's measured value. This design may miss by another amount.", "this_stack": {"electron_barrier_ev": 0.36, "hole_barrier_ev": 3.447, "r2scan_gap_at_one_k_point_ev": 0.509}, "mean_of_all_stacks": {"electron_barrier_ev": null, "hole_barrier_ev": null, "percent_with_a_gap": 40.0}, "partly_crystallised": false, "strongest_bragg_peak_of_the_cations": 0.269, "mean_atom_of_the_channel_faces": {"bonds_to_insulator_anions": 2.0, "bonds_to_insulator_cations": 0.0, "bonds_along_the_face": 0.0, "share_with_under_four_bonds": 0.0}, "largest_force_left_ev_angstrom": 0.093, "quench_ps": 13.8, "structure_from_learned_potential": {"lattice_angstrom": [[10.88, 0.0, 0.0], [0.0, 10.88, 0.0], [0.0, 0.0, 30.496]], "sites_fractional": [["Si", 0.9527, 0.9671, 0.4522], ["Si", 0.2575, 0.2293, 0.4536], ["Si", 0.9748, 0.4735, 0.4489], ["Si", 0.2785, 0.7793, 0.4471], ["Si", 0.4829, 0.9866, 0.439], ["Si", 0.7511, 0.2795, 0.4524], ["Si", 0.543, 0.5532, 0.4463], ["Si", 0.7509, 0.7548, 0.4359], ["Si", 0.1339, 0.3718, 0.4084], ["Si", 0.3643, 0.1217, 0.398], ["Si", 0.1157, 0.8748, 0.4071], ["Si", 0.3796, 0.6326, 0.4028], ["Si", 0.623, 0.386, 0.4033], ["Si", 0.8636, 0.1264, 0.408], ["Si", 0.6246, 0.8808, 0.3953], ["Si", 0.8819, 0.6194, 0.4003], ["Si", 0.0019, 0.2484, 0.3616], ["Si", 0.2395, 0.9942, 0.3568], ["Si", 0.0039, 0.7496, 0.3577], ["Si", 0.251, 0.4999, 0.3601], ["Si", 0.4983, 0.2531, 0.3585], ["Si", 0.7536, 0.0079, 0.3561], ["Si", 0.4992, 0.7505, 0.3547], ["Si", 0.7506, 0.4996, 0.3562], ["Si", 0.125, 0.125, 0.3122], ["Si", 0.375, 0.375, 0.3122], ["Si", 0.125, 0.625, 0.3122], ["Si", 0.375, 0.875, 0.3122], ["Si", 0.625, 0.125, 0.3122], ["Si", 0.875, 0.375, 0.3122], ["Si", 0.625, 0.625, 0.3122], ["Si", 0.875, 0.875, 0.3122], ["Si", 0.0, 0.0, 0.2676], ["Si", 0.25, 0.25, 0.2676], ["Si", 0.0, 0.5, 0.2676], ["Si", 0.25, 0.75, 0.2676], ["Si", 0.5, 0.0, 0.2676], ["Si", 0.75, 0.25, 0.2676], ["Si", 0.5, 0.5, 0.2676], ["Si", 0.75, 0.75, 0.2676], ["Si", 0.125, 0.375, 0.223], ["Si", 0.375, 0.125, 0.223], ["Si", 0.125, 0.875, 0.223], ["Si", 0.375, 0.625, 0.223], ["Si", 0.625, 0.375, 0.223], ["Si", 0.875, 0.125, 0.223], ["Si", 0.625, 0.875, 0.223], ["Si", 0.875, 0.625, 0.223], ["Si", 0.0, 0.25, 0.1784], ["Si", 0.25, 0.0, 0.1784], ["Si", 0.0, 0.75, 0.1784], ["Si", 0.25, 0.5, 0.1784], ["Si", 0.5, 0.25, 0.1784], ["Si", 0.75, 0.0, 0.1784], ["Si", 0.5, 0.75, 0.1784], ["Si", 0.75, 0.5, 0.1784], ["Si", 0.125, 0.125, 0.1338], ["Si", 0.375, 0.375, 0.1338], ["Si", 0.125, 0.625, 0.1338], ["Si", 0.375, 0.875, 0.1338], ["Si", 0.625, 0.125, 0.1338], ["Si", 0.875, 0.375, 0.1338], ["Si", 0.625, 0.625, 0.1338], ["Si", 0.875, 0.875, 0.1338], ["Si", 0.0024, 0.0014, 0.0908], ["Si", 0.2498, 0.2471, 0.0871], ["Si", 0.0039, 0.4994, 0.0876], ["Si", 0.2535, 0.7434, 0.0882], ["Si", 0.5047, 0.9988, 0.0882], ["Si", 0.7484, 0.2488, 0.0907], ["Si", 0.4991, 0.5028, 0.0886], ["Si", 0.7478, 0.7498, 0.0875], ["Si", 0.1268, 0.3737, 0.0405], ["Si", 0.3817, 0.1222, 0.0431], ["Si", 0.1278, 0.876, 0.0479], ["Si", 0.3754, 0.6187, 0.0397], ["Si", 0.6269, 0.3754, 0.0471], ["Si", 0.8762, 0.1262, 0.0477], ["Si", 0.6271, 0.8773, 0.0404], ["Si", 0.8762, 0.6243, 0.0437], ["Si", 0.9706, 0.2682, 0.0007], ["Si", 0.2736, 0.9719, 0.0027], ["Si", 0.9833, 0.7766, 0.0037], ["Si", 0.2723, 0.4711, 0.9924], ["Si", 0.489, 0.2718, 0.0012], ["Si", 0.7812, 0.9879, 0.9999], ["Si", 0.4812, 0.7671, 0.9965], ["Si", 0.7678, 0.4767, 0.0014], ["O", 0.7327, 0.1998, 0.8665], ["O", 0.1913, 0.8324, 0.818], ["Ti", 0.3327, 0.1853, 0.8615], ["O", 0.6798, 0.9339, 0.5987], ["Ti", 0.2849, 0.7379, 0.5539], ["Ti", 0.3626, 0.8911, 0.8221], ["O", 0.29, 0.4849, 0.7232], ["O", 0.7555, 0.0625, 0.9548], ["O", 0.2843, 0.2809, 0.6654], ["O", 0.4199, 0.8582, 0.5565], ["Ti", 0.5176, 0.1957, 0.5152], ["Ti", 0.3321, 0.5867, 0.77], ["O", 0.8644, 0.3208, 0.642], ["Ti", 0.6212, 0.5809, 0.9077], ["Y", 0.5558, 0.3706, 0.8339], ["O", 0.5034, 0.4847, 0.8927], ["Ti", 0.9745, 0.3781, 0.6856], ["O", 0.8821, 0.8802, 0.9875], ["O", 0.4901, 0.999, 0.8019], ["Ti", 0.2024, 0.1871, 0.7023], ["O", 0.0721, 0.6389, 0.8741], ["O", 0.8389, 0.8586, 0.4648], ["Ti", 0.4818, 0.4916, 0.5526], ["O", 0.0272, 0.0155, 0.7819], ["Y", 0.8955, 0.1406, 0.7518], ["O", 0.3763, 0.0416, 0.6269], ["O", 0.283, 0.7282, 0.7358], ["O", 0.6779, 0.2559, 0.4994], ["O", 0.097, 0.4209, 0.6512], ["Ti", 0.5057, 0.9406, 0.5955], ["Ti", 0.0583, 0.1603, 0.5376], ["O", 0.0322, 0.7561, 0.7529], ["O", 0.2027, 0.5716, 0.809], ["O", 0.215, 0.2293, 0.903], ["O", 0.4786, 0.8134, 0.6431], ["O", 0.466, 0.5156, 0.7932], ["O", 0.0554, 0.2577, 0.7216], ["Y", 0.4516, 0.2417, 0.6224], ["Ti", 0.5453, 0.8494, 0.9004], ["O", 0.4982, 0.1732, 0.8721], ["O", 0.8927, 0.2996, 0.8034], ["O", 0.4992, 0.9604, 0.7179], ["Ti", 0.8862, 0.8675, 0.7678], ["O", 0.9457, 0.5963, 0.5985], ["Ti", 0.6412, 0.0742, 0.8246], ["O", 0.844, 0.4374, 0.5583], ["O", 0.3835, 0.8838, 0.4553], ["O", 0.7732, 0.0191, 0.7945], ["O", 0.0062, 0.1933, 0.9557], ["O", 0.9757, 0.011, 0.5028], ["O", 0.3321, 0.3327, 0.8376], ["O", 0.2244, 0.5027, 0.944], ["O", 0.1461, 0.6199, 0.5671], ["O", 0.5146, 0.1025, 0.5649], ["O", 0.6497, 0.6579, 0.4575], ["Y", 0.817, 0.9197, 0.5431], ["Ti", 0.001, 0.77, 0.9024], ["Ti", 0.8493, 0.4459, 0.7694], ["O", 0.6462, 0.9696, 0.8736], ["O", 0.5608, 0.2286, 0.9577], ["O", 0.8854, 0.1557, 0.5624], ["Y", 0.5482, 0.6106, 0.6489], ["O", 0.3906, 0.6216, 0.5707], ["Ti", 0.027, 0.491, 0.5534], ["O", 0.8704, 0.3734, 0.986], ["O", 0.0057, 0.1349, 0.8634], ["O", 0.5393, 0.7262, 0.9481], ["O", 0.1512, 0.1742, 0.4854], ["O", 0.7681, 0.7645, 0.7638], ["O", 0.3852, 0.2513, 0.4805], ["Ti", 0.8916, 0.5462, 0.8691], ["O", 0.9798, 0.3988, 0.8827], ["O", 0.6992, 0.4862, 0.7813], ["Ti", 0.4911, 0.1169, 0.7416], ["O", 0.4178, 0.7511, 0.7995], ["O", 0.6088, 0.715, 0.8664], ["O", 0.5592, 0.2051, 0.6927], ["O", 0.5137, 0.6912, 0.717], ["O", 0.1952, 0.6391, 0.6579], ["Ti", 0.1512, 0.7546, 0.6986], ["O", 0.0717, 0.3304, 0.5529], ["Y", 0.8158, 0.8574, 0.6531], ["O", 0.9378, 0.8529, 0.5931], ["Y", 0.6032, 0.6724, 0.7881], ["O", 0.7344, 0.6848, 0.6338], ["O", 0.5856, 0.2051, 0.7854], ["O", 0.0634, 0.9373, 0.898], ["Y", 0.1911, 0.4495, 0.8786], ["O", 0.8694, 0.3702, 0.4614], ["O", 0.0172, 0.5325, 0.4955], ["Ti", 0.4193, 0.8253, 0.6997], ["O", 0.244, 0.7331, 0.496], ["O", 0.4041, 0.4626, 0.6347], ["O", 0.7718, 0.7223, 0.5412], ["O", 0.0485, 0.7343, 0.9582], ["O", 0.9369, 0.5051, 0.7214], ["O", 0.4536, 0.328, 0.5569], ["Ti", 0.8085, 0.2902, 0.5851], ["O", 0.9299, 0.5635, 0.8103], ["Ti", 0.0865, 0.9705, 0.8336], ["Ti", 0.8938, 0.2555, 0.8609], ["O", 0.965, 0.8254, 0.8308], ["O", 0.1897, 0.8382, 0.5937], ["O", 0.1329, 0.0749, 0.6665], ["O", 0.8109, 0.3046, 0.7228], ["O", 0.3285, 0.1446, 0.741], ["O", 0.3614, 0.8569, 0.9882], ["O", 0.2486, 0.0491, 0.8375], ["O", 0.2087, 0.0346, 0.9604], ["O", 0.0022, 0.7736, 0.666], ["Ti", 0.7756, 0.6085, 0.5807], ["O", 0.5459, 0.0552, 0.4802], ["O", 0.6204, 0.5275, 0.5821], ["O", 0.8655, 0.9585, 0.7158], ["O", 0.7362, 0.4846, 0.8695], ["O", 0.3816, 0.3687, 0.9874], ["O", 0.6976, 0.5304, 0.9596], ["Ti", 0.6952, 0.3105, 0.6756], ["O", 0.5295, 0.9796, 0.943], ["O", 0.1513, 0.0847, 0.5764], ["O", 0.4975, 0.5093, 0.4941], ["O", 0.6592, 0.2674, 0.6134], ["O", 0.25, 0.8785, 0.6777], ["O", 0.8545, 0.6886, 0.901], ["Ti", 0.0515, 0.7289, 0.6091], ["Ti", 0.6164, 0.1034, 0.9222], ["Ti", 0.2184, 0.9913, 0.6242], ["O", 0.3939, 0.866, 0.8791], ["Ti", 0.0778, 0.6989, 0.8077], ["O", 0.6428, 0.4555, 0.6799], ["Ti", 0.2598, 0.4708, 0.6653], ["Ti", 0.1059, 0.1041, 0.9211]]}, "structure_after_r2scan": {"lattice_angstrom": [[10.88, 0.0, 0.0], [0.0, 10.88, 0.0], [0.0, 0.0, 30.496]], "sites_fractional": [["Si", 0.9491, 0.965, 0.451], ["Si", 0.256, 0.2288, 0.4527], ["Si", 0.9718, 0.4707, 0.4482], ["Si", 0.2759, 0.7799, 0.4455], ["Si", 0.482, 0.9831, 0.439], ["Si", 0.7501, 0.2777, 0.4505], ["Si", 0.5427, 0.5513, 0.4448], ["Si", 0.7489, 0.752, 0.4351], ["Si", 0.1337, 0.3722, 0.4089], ["Si", 0.3645, 0.1201, 0.3983], ["Si", 0.1133, 0.8748, 0.4067], ["Si", 0.3777, 0.6316, 0.4029], ["Si", 0.6223, 0.3853, 0.4024], ["Si", 0.8618, 0.1244, 0.4075], ["Si", 0.6233, 0.8793, 0.3951], ["Si", 0.8812, 0.6175, 0.4001], ["Si", 0.0018, 0.2475, 0.3615], ["Si", 0.2395, 0.9938, 0.3566], ["Si", 0.0026, 0.7486, 0.3573], ["Si", 0.2503, 0.4991, 0.3597], ["Si", 0.4971, 0.2521, 0.3581], ["Si", 0.7523, 0.006, 0.3556], ["Si", 0.4978, 0.7492, 0.3546], ["Si", 0.75, 0.4991, 0.3556], ["Si", 0.125, 0.125, 0.3122], ["Si", 0.375, 0.375, 0.3122], ["Si", 0.125, 0.625, 0.3122], ["Si", 0.375, 0.875, 0.3122], ["Si", 0.625, 0.125, 0.3122], ["Si", 0.875, 0.375, 0.3122], ["Si", 0.625, 0.625, 0.3122], ["Si", 0.875, 0.875, 0.3122], ["Si", 0.0, 0.0, 0.2676], ["Si", 0.25, 0.25, 0.2676], ["Si", 0.0, 0.5, 0.2676], ["Si", 0.25, 0.75, 0.2676], ["Si", 0.5, 0.0, 0.2676], ["Si", 0.75, 0.25, 0.2676], ["Si", 0.5, 0.5, 0.2676], ["Si", 0.75, 0.75, 0.2676], ["Si", 0.125, 0.375, 0.223], ["Si", 0.375, 0.125, 0.223], ["Si", 0.125, 0.875, 0.223], ["Si", 0.375, 0.625, 0.223], ["Si", 0.625, 0.375, 0.223], ["Si", 0.875, 0.125, 0.223], ["Si", 0.625, 0.875, 0.223], ["Si", 0.875, 0.625, 0.223], ["Si", 0.0, 0.25, 0.1784], ["Si", 0.25, 0.0, 0.1784], ["Si", 0.0, 0.75, 0.1784], ["Si", 0.25, 0.5, 0.1784], ["Si", 0.5, 0.25, 0.1784], ["Si", 0.75, 0.0, 0.1784], ["Si", 0.5, 0.75, 0.1784], ["Si", 0.75, 0.5, 0.1784], ["Si", 0.125, 0.125, 0.1338], ["Si", 0.375, 0.375, 0.1338], ["Si", 0.125, 0.625, 0.1338], ["Si", 0.375, 0.875, 0.1338], ["Si", 0.625, 0.125, 0.1338], ["Si", 0.875, 0.375, 0.1338], ["Si", 0.625, 0.625, 0.1338], ["Si", 0.875, 0.875, 0.1338], ["Si", 0.0021, 0.0016, 0.0907], ["Si", 0.2494, 0.2472, 0.0874], ["Si", 0.0034, 0.4992, 0.0877], ["Si", 0.2535, 0.7438, 0.0883], ["Si", 0.5047, 0.9982, 0.0882], ["Si", 0.7485, 0.249, 0.0906], ["Si", 0.4991, 0.5025, 0.0887], ["Si", 0.7484, 0.7496, 0.0874], ["Si", 0.1262, 0.373, 0.0406], ["Si", 0.3805, 0.1221, 0.0435], ["Si", 0.1274, 0.8761, 0.0476], ["Si", 0.3749, 0.6186, 0.0396], ["Si", 0.6266, 0.3755, 0.0468], ["Si", 0.8752, 0.1255, 0.0473], ["Si", 0.627, 0.8764, 0.04], ["Si", 0.8761, 0.6237, 0.043], ["Si", 0.9695, 0.2685, 0.0012], ["Si", 0.2733, 0.9724, 0.003], ["Si", 0.9836, 0.7767, 0.0038], ["Si", 0.2724, 0.4701, 0.9936], ["Si", 0.4873, 0.2712, 0.002], ["Si", 0.7816, 0.9862, 0.9998], ["Si", 0.4796, 0.7679, 0.997], ["Si", 0.7676, 0.4762, 0.0012], ["O", 0.7347, 0.204, 0.8639], ["O", 0.1936, 0.8356, 0.8169], ["Ti", 0.3342, 0.1885, 0.8609], ["O", 0.6755, 0.9321, 0.5994], ["Ti", 0.2771, 0.734, 0.5519], ["Ti", 0.3642, 0.895, 0.8204], ["O", 0.2985, 0.4837, 0.7224], ["O", 0.7549, 0.0596, 0.954], ["O", 0.2861, 0.2776, 0.6641], ["O", 0.4156, 0.8506, 0.5571], ["Ti", 0.5171, 0.1909, 0.5137], ["Ti", 0.3388, 0.5901, 0.7681], ["O", 0.8678, 0.3117, 0.6418], ["Ti", 0.6182, 0.5825, 0.9081], ["Y", 0.5579, 0.3719, 0.8338], ["O", 0.5028, 0.4841, 0.8924], ["Ti", 0.9771, 0.3765, 0.6843], ["O", 0.8832, 0.8798, 0.9866], ["O", 0.4907, 0.0052, 0.8003], ["Ti", 0.2039, 0.1842, 0.7011], ["O", 0.0769, 0.6421, 0.8727], ["O", 0.8359, 0.8574, 0.4643], ["Ti", 0.4791, 0.4874, 0.5507], ["O", 0.0292, 0.0178, 0.7808], ["Y", 0.8975, 0.1407, 0.7507], ["O", 0.3742, 0.0386, 0.6263], ["O", 0.2806, 0.731, 0.7354], ["O", 0.6745, 0.2519, 0.497], ["O", 0.0984, 0.4201, 0.6497], ["Ti", 0.5017, 0.938, 0.5947], ["Ti", 0.0534, 0.1569, 0.5358], ["O", 0.0332, 0.7573, 0.7515], ["O", 0.2057, 0.576, 0.8061], ["O", 0.2181, 0.2323, 0.9025], ["O", 0.4775, 0.8086, 0.6435], ["O", 0.4693, 0.5196, 0.7944], ["O", 0.0588, 0.2578, 0.7203], ["Y", 0.455, 0.2372, 0.6215], ["Ti", 0.5446, 0.8512, 0.9001], ["O", 0.4995, 0.1767, 0.8716], ["O", 0.8987, 0.3018, 0.8021], ["O", 0.4969, 0.958, 0.7174], ["Ti", 0.889, 0.8687, 0.7671], ["O", 0.9376, 0.5985, 0.5975], ["Ti", 0.6452, 0.0787, 0.8244], ["O", 0.8357, 0.4381, 0.5588], ["O", 0.3816, 0.8821, 0.4559], ["O", 0.7753, 0.0211, 0.7939], ["O", 0.0076, 0.1951, 0.9554], ["O", 0.9727, 0.0098, 0.5019], ["O", 0.3335, 0.3355, 0.8367], ["O", 0.224, 0.503, 0.9448], ["O", 0.1349, 0.6233, 0.5658], ["O", 0.5139, 0.0983, 0.5653], ["O", 0.6478, 0.6565, 0.4575], ["Y", 0.808, 0.9257, 0.5414], ["Ti", 0.0067, 0.7712, 0.9025], ["Ti", 0.8525, 0.4465, 0.7679], ["O", 0.6441, 0.9716, 0.8726], ["O", 0.5591, 0.2261, 0.9583], ["O", 0.8787, 0.1487, 0.5611], ["Y", 0.5486, 0.6072, 0.6508], ["O", 0.3738, 0.6083, 0.5659], ["Ti", 0.0171, 0.49, 0.5529], ["O", 0.8691, 0.3721, 0.9852], ["O", 0.0091, 0.1385, 0.8624], ["O", 0.536, 0.7272, 0.9477], ["O", 0.1496, 0.1751, 0.4855], ["O", 0.7695, 0.7663, 0.7629], ["O", 0.3837, 0.2477, 0.481], ["Ti", 0.8916, 0.5506, 0.8678], ["O", 0.98, 0.4028, 0.8812], ["O", 0.7024, 0.4878, 0.7795], ["Ti", 0.4914, 0.1139, 0.7421], ["O", 0.4217, 0.7555, 0.798], ["O", 0.6086, 0.7162, 0.8664], ["O", 0.5629, 0.1994, 0.6919], ["O", 0.5078, 0.6856, 0.7184], ["O", 0.2021, 0.6344, 0.6585], ["Ti", 0.1509, 0.7524, 0.6965], ["O", 0.0565, 0.3268, 0.553], ["Y", 0.8126, 0.8589, 0.6524], ["O", 0.9306, 0.8561, 0.5911], ["Y", 0.6072, 0.674, 0.7891], ["O", 0.731, 0.6853, 0.6346], ["O", 0.587, 0.2071, 0.7845], ["O", 0.0643, 0.9397, 0.8965], ["Y", 0.1947, 0.4521, 0.8799], ["O", 0.8687, 0.3663, 0.4616], ["O", 0.0104, 0.531, 0.4956], ["Ti", 0.4161, 0.823, 0.6994], ["O", 0.2367, 0.7333, 0.4945], ["O", 0.4057, 0.461, 0.6344], ["O", 0.7619, 0.7265, 0.5413], ["O", 0.0505, 0.7351, 0.9579], ["O", 0.9405, 0.5046, 0.7199], ["O", 0.4562, 0.324, 0.5571], ["Ti", 0.8111, 0.2873, 0.5845], ["O", 0.9323, 0.5672, 0.809], ["Ti", 0.0885, 0.973, 0.8328], ["Ti", 0.8975, 0.2588, 0.8598], ["O", 0.9678, 0.8287, 0.8287], ["O", 0.1841, 0.838, 0.5927], ["O", 0.1324, 0.0722, 0.6658], ["O", 0.8138, 0.3053, 0.7223], ["O", 0.3291, 0.1439, 0.7405], ["O", 0.3606, 0.8578, 0.9875], ["O", 0.25, 0.0524, 0.8363], ["O", 0.2098, 0.035, 0.9597], ["O", 0.0018, 0.7737, 0.6636], ["Ti", 0.7675, 0.6117, 0.5802], ["O", 0.5454, 0.0468, 0.4815], ["O", 0.6123, 0.533, 0.5824], ["O", 0.8661, 0.9598, 0.7149], ["O", 0.7351, 0.4924, 0.8674], ["O", 0.3816, 0.3681, 0.9866], ["O", 0.6998, 0.5299, 0.9582], ["Ti", 0.697, 0.3052, 0.6753], ["O", 0.5279, 0.9792, 0.9426], ["O", 0.1487, 0.0849, 0.5755], ["O", 0.4993, 0.502, 0.4926], ["O", 0.6621, 0.2668, 0.6128], ["O", 0.2497, 0.8761, 0.6761], ["O", 0.8587, 0.6928, 0.8994], ["Ti", 0.0425, 0.734, 0.6058], ["Ti", 0.616, 0.1036, 0.9228], ["Ti", 0.2156, 0.9906, 0.6222], ["O", 0.3949, 0.8695, 0.8772], ["Ti", 0.0817, 0.6999, 0.8061], ["O", 0.6445, 0.4505, 0.6795], ["Ti", 0.263, 0.468, 0.6648], ["Ti", 0.1079, 0.1066, 0.9212]]}, "definitions": "The barrier for holes is the channel's valence edge less the insulator's, and that for electrons is the insulator's conduction edge less the channel's. By our own rule, the glass's valence edge passes over one filled level for every 20 anions, which in oxides usually puts it 0.2 to 0.7 eV under the highest, and with nitrogen can put it further. Its conduction edge passes over up to as many empty levels that are spread over fewer than ten atoms.", "notes_on_the_results": {"why_null": "Most of this design's stacks have no gap, so charge can cross their interfaces and pin the line-up. The mean barriers are left null, as are those of each stack with no gap."}, "run_times": ["r²SCAN and HSE06 on the channel's crystal in our DFT code (8 atoms): 26 s on 16 vCPUs (Intel Xeon).", "melt, quench and vibrations of the glass with PET-MAD, 6 runs (116 atoms): 1,840 to 1,941 s each on 4 vCPUs (AMD EPYC).", "r²SCAN relaxation of the glass in our DFT code, 6 runs (116 atoms): 172 to 366 s each on 16 vCPUs (AMD EPYC).", "levels of the glass in our DFT code, once with HSE06 and twice with dielectric-dependent PBE0, 6 runs (116 atoms): 298 to 775 s each on 16 vCPUs (AMD EPYC, Intel Xeon).", "melt and quench of the insulator on the channel with PET-MAD, 10 runs (220 atoms): 1,236 to 2,366 s each on 16 vCPUs (AMD EPYC).", "r²SCAN relaxation of the stack in our DFT code, 10 runs (220 atoms): 119 to 293 s each on 16 vCPUs (AMD EPYC, Intel Xeon)."]}